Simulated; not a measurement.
{"formula": "Co5NiPt2", "space_group": "Pbam", "property": "plasma frequency and Fermi velocity", "method": {"name": "r²SCAN", "program": "The DFT code and BoltzTraP2 26.3.1", "known_error": "In our tests on 28 metals, its plasma frequencies missed the measured ones by 13% in the median and were mostly too high, most of all in the magnets Fe and FeSn, at 1.7 and 2.6 times the measured."}, "notes": ["BoltzTraP2 interpolated the bands from 3311 irreducible k-points. The sums over the Fermi surface are at 300 K, without spin–orbit coupling. The plasma frequency is Drude's, unscreened. All electrons are taken to have one mean free path λ, which isn't calculated. Correlations that make electrons heavier are left out.", "These are the figures of the magnetic order that is given, and can change much with that order.", "The remaining notes are on the crystal's structure and ground state.", "r²SCAN puts the magnetic metals Cr, Fe and Co too low in energy beside many of their compounds, so one that has been made can seem unstable, most of all where that element is among its competing phases.", "r²SCAN can give a metal moments that are too large, or that the real one lacks, and can choose the wrong order."], "values": {"plasma_frequency_eV": 5.71, "rms_fermi_velocity_1e5_m_per_s": 4.22, "resistivity_times_mean_free_path_1e-16_ohm_m2": 9.34, "lowest_plasma_frequency_eV": 5.69, "highest_plasma_frequency_eV": 5.73, "resistivity_times_mean_free_path_along_best_axis_1e-16_ohm_m2": 9.0, "resistivity_times_mean_free_path_along_worst_axis_1e-16_ohm_m2": 9.94, "spin_polarisation_of_current_percent": 64}, "structure": {"cell": {"a": 5.169, "b": 10.349, "c": 3.615}, "sites": [["Co", "2a", 0, 0, 0], ["Co", "4g", 0.0032, 0.247, 0], ["Co", "4h", 0.2437, 0.8736, 0.5], ["Ni", "2c", 0, 0.5, 0], ["Pt", "4h", 0.2423, 0.6231, 0.5]], "relaxed_in": "r²SCAN", "starting_structure": "a calculated one from the Alexandria database"}, "ground_state": {"method": "r²SCAN", "program": "dft", "energy_above_hull_meV_per_atom": 36, "magnetic_order": "ferromagnetic"}, "notes_on_the_results": {"notes": ["The plasma frequency is 5.73 eV along b, 5.70 along c and 5.69 along a, with a root mean square of 5.71.", "The resistivity times λ is 9.00 × 10⁻¹⁶ Ω m² along c, 9.13 along a and 9.94 along b, with a harmonic mean of 9.34.", "The mean plasma frequency is 5.17 eV for the majority spin and 2.41 eV for the minority spin, which add in squares. In these sums the two spins have 0.15 and 0.69 states per eV and atom, with root-mean-square velocities of 9.03 and 1.97 × 10⁵ m/s. With one relaxation time, the current's spin polarisation is 64%, in favour of the majority spin."]}, "run_times": {"this_property": ["r²SCAN single point with band energies, 31 runs (16 atoms, 448 k-points, spin-polarised): from 39 s (bands at 160 k-points) to 2.5 min (bands at 243 k-points) on 16 vCPUs, summing to 34 min.", "BoltzTraP2, band interpolation and Boltzmann transport, 4 runs (16 atoms): from 44 s (32 bands, 480 irreducible k-points) to 74 s (32 bands, 1,215 irreducible k-points) on 4 vCPUs (AMD EPYC), summing to 4.1 min.", "BoltzTraP2, band interpolation and Boltzmann transport (16 atoms, 32 bands, 3,311 irreducible k-points): 2.3 min on 32 vCPUs (AMD EPYC).", "Together these used 10 vCPU-hours."]}}